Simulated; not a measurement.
{"formula": "Mg5Al", "space_group": "P-62m", "property": "orbital make-up of the electronic states", "method": {"name": "r²SCAN, with Löwdin's projections of the states", "program": "our DFT code", "known_error": "In our tests on 61 crystals, our DFT code and VASP agreed within 0.05 eV on a centre and 1 point on a share nine times in ten, but another choice of orbitals often changes a share by 10 to 60% of itself, and typically moves a centre by 0.1 eV, or by 0.3 for an early metal's d and 0.7 for a metal's p."}, "notes": ["Our DFT code projects the states on free atoms' orbitals, made orthogonal by Löwdin's method, and our own script averages over energy, so counts and shares are approximate.", "A shell's centre is the mean energy of the middle 80% of its filled states, over all its element's atoms, and its marks are the means around their 10% and 90% points. Its count includes its share of the bonds, so a formally empty shell has one too.", "Energies are from the Fermi level, and states are counted down to −17 eV. A shell may have gaps between its marks, so its centre is a mean and needn't be a level. Weight in a distant band can pull a mark far out, and the centre too.", "Densities of states are of both spins, and are converged to about 5%, except beside narrow peaks and in dips. Those at the Fermi level are averaged over about 0.1 eV, so beside a steep edge they take in its tail."], "caution": "Some of these results are doubtful; see the notes after them.", "structure": {"cell": {"a": 5.407, "c": 5.039}, "sites": [["Mg", "2c", "1/3", "2/3", 0], ["Mg", "3g", 0.3243, 0, 0.5], ["Al", "1a", 0, 0, 0]], "relaxed_in": "r²SCAN", "starting_structure": "a calculated one, made by putting other elements into a structure from the Materials Project or the Crystallography Open Database and relaxing it with the learned potential PET-OMat"}, "values": {"filled_shells": {"Al 3p": {"electrons_per_atom": 3.6, "centre_eV": -2.79, "lower_mark_eV": -5.1, "upper_mark_eV": -0.9}}, "states_at_the_fermi_level_per_eV_per_atom": 0.45, "mean_states_per_eV_per_atom_in_ranges_from_the_fermi_level": {"−1.5 to 0 eV": 0.33, "−0.3 to 0 eV": 0.35, "0 to 0.3 eV": 0.49, "0 to 1.5 eV": 0.45}, "shares_at_the_fermi_level_percent": {"Al 3p": 12, "the rest": 88}, "states_at_the_fermi_level_per_eV_per_atom_of_its_element": {"Al 3p": 0.31}}, "ground_state": {"method": "r²SCAN", "program": "our DFT code", "energy_above_hull_meV_per_atom": 28, "magnetic_order": "none"}, "notes_on_the_results": {"notes": ["Within 1.5 eV of the Fermi level the density of states, per eV and atom and averaged over about 0.1 eV, is highest (0.52) at +0.05 eV. Within 1.5 eV of the Fermi level it is lowest (0.24) at −0.35 eV.", "The rest of the states lies in shells that aren't named, such as most elements' outer s, or in no orbital, as between the atoms. At the Fermi level it is so large that the named shells are a poor description. Most metals' empty p shells aren't projected on, so their neighbours' counts and shares take in part of that weight."]}, "run_times": {"this_property": ["Our DFT code, r²SCAN single point with density of states (6 atoms, 448 k-points, 2,548-point k-mesh for the density of states): 26 s on 4 vCPUs (AMD EPYC)."]}}